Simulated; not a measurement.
{"formula": "CsLuMo2O8", "space_group": "P-3m1", "property": "effective masses", "method": {"name": "r²SCAN without spin–orbit coupling or phonons, as the bare bands' conductivity masses, averaged over each edge's carriers at 300 K", "program": "The DFT code and BoltzTraP2 26.3.1", "known_error": "We have no test on bands as narrow as its holes', whose masses depend strongly on the functional, and whose real carriers often hop as small polarons, while in our tests the electrons' masses of 12 semiconductors were 8% off HSE06's."}, "notes": ["A carrier's mass is the harmonic mean over directions.", "The distance to the next band is the least at one k-point, among the states within 0.1 eV of the edge.", "r²SCAN puts lutetium's filled 4f level too high, so it may form the valence top here or mix into it, where a real crystal's doesn't.", "The remaining notes are on the crystal's structure and ground state.", "In a wide-gap oxide of Ti, V, Nb, Ta, Mo or W, the gap in r²SCAN is typically 0 to 15% below the measured edge of absorption, by our tests."], "caution": "Some of these results are doubtful; see the notes after them.", "structure": {"cell": {"a": 5.954, "c": 8.151}, "sites": [["Cs", "1a", 0, 0, 0], ["Lu", "1b", 0, 0, 0.5], ["Mo", "2d", "1/3", "2/3", 0.2686], ["O", "2d", "1/3", "2/3", 0.0574], ["O", "6i", 0.1696, 0.8304, 0.3379]], "relaxed_in": "r²SCAN", "starting_structure": "a calculated one from the Materials Project"}, "values": {"electron_mass_mₑ": 1.6, "electron_masses_by_direction_mₑ": {"in the ab plane": 1.2, "along c": 4.3}, "electron_density_of_states_mass_mₑ": 2.6, "effective_density_of_conduction_states_at_300_K_per_cm3": 1.1e+20, "conduction_bottom_at": "Γ", "distance_to_the_next_conduction_band_eV": 0.0, "hole_mass_mₑ": 9.9, "hole_masses_by_direction_mₑ": {"in the ab plane": 18, "along c": 5.2}, "hole_density_of_states_mass_mₑ": 16, "effective_density_of_valence_states_at_300_K_per_cm3": 1.6e+21, "valence_top_at": "K", "distance_to_the_next_valence_band_eV": 0.0}, "ground_state": {"method": "r²SCAN", "program": "dft", "energy_above_hull_meV_per_atom": 8, "magnetic_order": "none"}, "notes_on_the_results": {"notes": ["Two bands meet at the conduction bottom, to within 5 meV.", "HSE06 puts the valence top at Γ, so the holes' masses may differ from these.", "The remaining notes are on the crystal's structure and ground state.", "The crystal lies 8 meV per atom above another structure of this formula, one built by analogy with a form of CsTmMo₂O₈, in space group P2/c."]}, "run_times": {"this_property": ["r²SCAN single point with band energies, 2 runs (12 atoms, 36 k-points): 5 s (bands at 31 k-points) and 22 s (bands at 66 k-points) on 4 vCPUs.", "r²SCAN single point with band energies, 3 runs (12 atoms, 36 k-points): from 10 s (bands at 320 k-points) to 11 s (bands at 199 k-points) on 16 vCPUs (AMD EPYC), summing to 31 s.", "BoltzTraP2, band interpolation and Boltzmann transport (12 atoms, 11 bands, 256 irreducible k-points): 7 s on 4 vCPUs (AMD EPYC).", "Together these used 11 vCPU-minutes."]}}